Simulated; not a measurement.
{"formula": "V12Ga3Al", "space_group": "Pmmm", "property": "orbital make-up of the electronic states", "method": {"name": "r²SCAN, with Löwdin's projections of the states", "program": "our DFT code", "known_error": "In our tests on 61 crystals, our DFT code and VASP agreed within 0.05 eV on a centre and 1 point on a share nine times in ten, but another choice of orbitals often changes a share by 10 to 60% of itself, and typically moves a centre by 0.1 eV, or by 0.3 for an early metal's d and 0.7 for a metal's p."}, "notes": ["Our DFT code projects the states on free atoms' orbitals, made orthogonal by Löwdin's method, and our own script averages over energy, so counts and shares are approximate.", "A shell's centre is the mean energy of the middle 80% of its filled states, over all its element's atoms, and its marks are the means around their 10% and 90% points. Its count includes its share of the bonds, so a formally empty shell has one too.", "Energies are from the Fermi level, and states are counted down to −17 eV. A shell may have gaps between its marks, so its centre is a mean and needn't be a level. Weight in a distant band can pull a mark far out, and the centre too.", "Densities of states are of both spins, and are converged to about 5%, except beside narrow peaks and in dips. Those at the Fermi level are averaged over about 0.1 eV, so beside a steep edge they take in its tail.", "The rest of the states lies in shells that aren't named, such as most elements' outer s, or in no orbital, as between the atoms. Most metals' empty p shells aren't projected on, so their neighbours' counts and shares take in part of that weight.", "The remaining notes are on the crystal's structure and ground state.", "r²SCAN can give a metal moments that are too large, or that the real one lacks, and can choose the wrong order."], "caution": "The crystal's structure or ground state is in some doubt; see the notes after the results.", "structure": {"cell": {"a": 4.776, "b": 4.807, "c": 9.66}, "sites": [["V", "2m", 0, 0.2495, 0], ["V", "2n", 0, 0.2503, 0.5], ["V", "2s", 0.5, 0, 0.1252], ["V", "2s", 0.5, 0, 0.3733], ["V", "4x", 0.2534, 0.5, 0.25], ["Ga", "1f", 0.5, 0.5, 0], ["Ga", "2q", 0, 0, 0.25], ["Al", "1h", 0.5, 0.5, 0.5]], "relaxed_in": "r²SCAN", "starting_structure": "a calculated one from the Alexandria database"}, "values": {"filled_shells": {"V 3d": {"electrons_per_atom": 4.0, "centre_eV": -1.56, "lower_mark_eV": -3.4, "upper_mark_eV": -0.4}, "Ga 4s": {"electrons_per_atom": 1.2, "centre_eV": -7.32, "lower_mark_eV": -8.4, "upper_mark_eV": -4.4}, "Ga 4p": {"electrons_per_atom": 2.8, "centre_eV": -2.89, "lower_mark_eV": -4.7, "upper_mark_eV": -1.0}, "Al 3p": {"electrons_per_atom": 2.6, "centre_eV": -2.72, "lower_mark_eV": -4.6, "upper_mark_eV": -1.0}}, "states_at_the_fermi_level_per_eV_per_atom": 0.71, "mean_states_per_eV_per_atom_in_ranges_from_the_fermi_level": {"−1.5 to 0 eV": 1.11, "−0.3 to 0 eV": 0.92, "0 to 0.3 eV": 1.12, "0 to 1.5 eV": 0.8}, "shares_at_the_fermi_level_percent": {"V 3d": 85, "Ga 4p": 5, "Al 3p": 2, "the rest": 7}, "states_at_the_fermi_level_per_eV_per_atom_of_its_element": {"V 3d": 0.81, "Ga 4s": 0.015, "Ga 4p": 0.2, "Al 3p": 0.19}}, "ground_state": {"method": "r²SCAN", "program": "our DFT code", "energy_above_hull_meV_per_atom": 49, "magnetic_order": "antiferromagnetic"}, "notes_on_the_results": {"notes": ["Within 1.5 eV of the Fermi level the density of states, per eV and atom and averaged over about 0.1 eV, is highest (1.52) at the lower end of that range. Within 1.5 eV of the Fermi level it is lowest (0.48) at +0.55 eV.", "The remaining notes are on the crystal's structure and ground state.", "In its magnetic order, a distortion shifts atoms by up to 0.09 Å, which is averaged out in the structure that is given."]}, "run_times": {"this_property": ["Our DFT code, r²SCAN single point with density of states (16 atoms, 256 k-points, 1,372-point k-mesh for the density of states, spin-polarised): 9.1 min on 16 vCPUs (Intel Xeon)."]}}